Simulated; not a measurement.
{"formula": "TaNiGe", "space_group": "P4/nmm", "property": "plasma frequency and Fermi velocity", "method": {"name": "r²SCAN", "program": "The DFT code and BoltzTraP2 26.3.1", "known_error": "In our tests on 28 metals, its plasma frequencies missed the measured ones by 13% in the median and were mostly too high, most of all in the magnets Fe and FeSn, at 1.7 and 2.6 times the measured."}, "notes": ["BoltzTraP2 interpolated the bands from 1937 irreducible k-points. The sums over the Fermi surface are at 300 K, without spin–orbit coupling. The plasma frequency is Drude's, unscreened. All electrons are taken to have one mean free path λ, which isn't calculated. Correlations that make electrons heavier are left out.", "These are the figures of the magnetic order that is given, and can change much with that order."], "caution": "The crystal's structure or ground state is in some doubt; see the notes after the results.", "structure": {"origin_choice": 2, "cell": {"a": 3.601, "c": 6.526}, "sites": [["Ta", "2c", 0.25, 0.25, 0.3603], ["Ni", "2a", 0.75, 0.25, 0], ["Ge", "2c", 0.25, 0.25, 0.7662]], "relaxed_in": "r²SCAN", "starting_structure": "a calculated one from the Alexandria database"}, "values": {"plasma_frequency_eV": 2.84, "rms_fermi_velocity_1e5_m_per_s": 3.12, "resistivity_times_mean_free_path_1e-16_ohm_m2": 22.2, "lowest_plasma_frequency_eV": 2.72, "highest_plasma_frequency_eV": 3.08, "resistivity_times_mean_free_path_along_best_axis_1e-16_ohm_m2": 21.1, "resistivity_times_mean_free_path_along_worst_axis_1e-16_ohm_m2": 22.8}, "ground_state": {"method": "r²SCAN", "program": "dft", "energy_above_hull_meV_per_atom": 52, "magnetic_order": "antiferromagnetic"}, "notes_on_the_results": {"notes": ["The plasma frequency is 2.72 eV in the ab plane and 3.08 along c, with a root mean square of 2.84. On their own k-mesh, these sums have 0.45 states per eV and atom at the Fermi level.", "The resistivity times λ is 22.8 × 10⁻¹⁶ Ω m² in the ab plane and 21.1 along c, with a harmonic mean of 22.2.", "The remaining notes are on the crystal's structure and ground state.", "The crystal lies 52 meV per atom above another structure of this formula, one from the Materials Project in space group Pnma.", "DFT often gives a metal weak moments that the real one lacks, so this one's may not be real."]}, "run_times": {"this_property": ["r²SCAN single point with band energies, 13 runs (12 atoms, 512 k-points, spin-polarised): from 12 s (bands at 60 k-points) to 59 s (bands at 485 k-points) on 16 vCPUs, summing to 8.2 min.", "BoltzTraP2, band interpolation and Boltzmann transport, 5 runs (12 atoms, 18 bands): from 6 s (60 irreducible k-points) to 52 s (1,937 irreducible k-points) on 4 vCPUs (AMD EPYC), summing to 88 s.", "Together these used 2.3 vCPU-hours."]}}